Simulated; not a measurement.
{"formula": "Ba2MgAu3", "space_group": "Fmmm", "property": "plasma frequency and Fermi velocity", "method": {"name": "r²SCAN", "program": "The DFT code and BoltzTraP2 26.3.1", "known_error": "In our tests on 28 metals, its plasma frequencies missed the measured ones by 13% in the median and were mostly too high, most of all in the magnets Fe and FeSn, at 1.7 and 2.6 times the measured."}, "notes": ["BoltzTraP2 interpolated the bands from 5046 irreducible k-points. The sums over the Fermi surface are at 300 K, without spin–orbit coupling. The plasma frequency is Drude's, unscreened. All electrons are taken to have one mean free path λ, which isn't calculated. Correlations that make electrons heavier are left out."], "structure": {"cell": {"a": 8.881, "b": 9.633, "c": 16.567}, "sites": [["Ba", "8f", 0.25, 0.25, 0.25], ["Ba", "8g", 0.2394, 0, 0], ["Mg", "8i", 0, 0, 0.3341], ["Au", "8i", 0, 0, 0.1728], ["Au", "16m", 0, 0.2395, 0.4138]], "relaxed_in": "r²SCAN", "starting_structure": "a calculated one from the Alexandria database"}, "values": {"plasma_frequency_eV": 4.12, "rms_fermi_velocity_1e5_m_per_s": 5.12, "resistivity_times_mean_free_path_1e-16_ohm_m2": 17.1, "lowest_plasma_frequency_eV": 3.06, "highest_plasma_frequency_eV": 4.56, "resistivity_times_mean_free_path_along_best_axis_1e-16_ohm_m2": 14.6, "resistivity_times_mean_free_path_along_worst_axis_1e-16_ohm_m2": 25.6}, "ground_state": {"method": "r²SCAN", "program": "dft", "energy_above_hull_meV_per_atom": 75, "magnetic_order": "none"}, "notes_on_the_results": {"notes": ["The plasma frequency is 4.56 eV along b, 4.56 along c and 3.06 along a, with a root mean square of 4.12. On their own k-mesh, these sums have 0.73 states per eV and atom at the Fermi level.", "The resistivity times λ is 14.6 × 10⁻¹⁶ Ω m² along b, 14.7 along c and 25.6 along a, with a harmonic mean of 17.1."]}, "run_times": {"this_property": ["r²SCAN single point with band energies, 17 runs (12 atoms, 128 k-points): from 10 s (bands at 110 k-points) to 98 s (bands at 899 k-points) on 16 vCPUs, summing to 13 min.", "BoltzTraP2, band interpolation and Boltzmann transport, 5 runs (12 atoms, 6 bands): from 5 s (50 irreducible k-points) to 19 s (1,797 irreducible k-points) on 4 vCPUs (AMD EPYC), summing to 43 s.", "BoltzTraP2, band interpolation and Boltzmann transport (12 atoms, 6 bands, 5,046 irreducible k-points): 81 s on 32 vCPUs (Intel Xeon).", "Together these used 4.2 vCPU-hours."]}}